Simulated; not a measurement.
{"formula": "TiNi3", "space_group": "P6_3/mmc", "property": "plasma frequency and Fermi velocity", "method": {"name": "r²SCAN", "program": "The DFT code and BoltzTraP2 26.3.1", "known_error": "In our tests on 28 metals, its plasma frequencies missed the measured ones by 13% in the median and were mostly too high, most of all in the magnets Fe and FeSn, at 1.7 and 2.6 times the measured."}, "notes": ["BoltzTraP2 interpolated the bands from 444 irreducible k-points. The sums over the Fermi surface are at 300 K, without spin–orbit coupling. The plasma frequency is Drude's, unscreened. All electrons are taken to have one mean free path λ, which isn't calculated. Correlations that make electrons heavier are left out.", "The remaining notes are on the crystal's structure and ground state.", "A crystal with this formula and space group has been made, but this one began from another, predicted structure, and needn't have the same arrangement of atoms."], "structure": {"cell": {"a": 5.054, "c": 4.121}, "sites": [["Ti", "2c", "1/3", "2/3", 0.25], ["Ni", "6h", 0.8383, 0.6766, 0.25]], "relaxed_in": "r²SCAN", "starting_structure": "a calculated one from the Alexandria database"}, "values": {"plasma_frequency_eV": 2.25, "rms_fermi_velocity_1e5_m_per_s": 2.51, "resistivity_times_mean_free_path_1e-16_ohm_m2": 36.5, "lowest_plasma_frequency_eV": 2.07, "highest_plasma_frequency_eV": 2.57, "resistivity_times_mean_free_path_along_best_axis_1e-16_ohm_m2": 21.7, "resistivity_times_mean_free_path_along_worst_axis_1e-16_ohm_m2": 55.3}, "ground_state": {"method": "r²SCAN", "program": "dft", "energy_above_hull_meV_per_atom": 15, "magnetic_order": "none"}, "notes_on_the_results": {"notes": ["The plasma frequency is 2.07 eV in the ab plane and 2.57 along c, with a root mean square of 2.25. On their own k-mesh, these sums have 0.35 states per eV and atom at the Fermi level.", "The resistivity times λ is 55.3 × 10⁻¹⁶ Ω m² in the ab plane and 21.7 along c, with a harmonic mean of 36.5.", "The remaining notes are on the crystal's structure and ground state.", "The crystal lies 15 meV per atom above another structure of this formula, a measured one (COD 1010452) in space group P6_3/mmc too but with its atoms arranged differently."]}, "run_times": {"this_property": ["r²SCAN single point with band energies, 2 runs (8 atoms, 640 k-points): 16 s (bands at 72 k-points) and 18 s (bands at 189 k-points) on 4 vCPUs (AMD EPYC).", "r²SCAN single point with band energies, 3 runs (8 atoms, 640 k-points): from 10 s (bands at 444 k-points) to 11 s (bands at 320 k-points) on 16 vCPUs (AMD EPYC), summing to 31 s.", "BoltzTraP2, band interpolation and Boltzmann transport, 3 runs (8 atoms, 8 bands): from 5 s (72 irreducible k-points) to 7 s (444 irreducible k-points) on 4 vCPUs (AMD EPYC), summing to 17 s.", "Together these used 12 vCPU-minutes."]}}